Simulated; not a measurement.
{"formula": "Hf6MnFe5", "space_group": "Immm", "property": "relaxed structure and formation energy", "method": {"name": "r²SCAN", "program": "our DFT code", "known_error": "On alloys and other crystals with few anions or none in our tests, it missed measured formation enthalpies by 0.05 eV per atom and volumes by 1.5% on average. Its competing phases and elements may have used any of our builds. Put on one zero, their energies agreed within 0.13 meV per atom in nine of ten, but about one magnetic run in fifty ended in another state."}, "notes": ["A learned potential took the relaxation's first steps, and DFT finished it. No distortion of lower symmetry was looked for, except any that an order of spins or orbitals brings, so the crystal may be unstable against one.", "The values with spin–orbit coupling rest on a further run, with no atom moved. All the others leave it out. In our tests on six compounds, our DFT code and VASP differed by 0.01 eV per atom on average in the coupling's effect on the formation energy.", "The hull is built from a list of measured and predicted phases of these elements, in the same method. Most of those were relaxed by a learned potential and then loosely by DFT, which in a few left the potential's cell as it was.", "In our tests the cohesive energies of 22 transition metals missed by 0.4 eV per atom on average, and a compound carries its elements' errors in proportion.", "The states at the Fermi level are averaged over about 0.1 eV.", "A label such as Hf1 counts that element's sites, in the structure's order.", "Our list of phases has no other structure of this formula, so none was compared.", "r²SCAN puts the magnetic metals Cr, Fe and Co too low in energy beside many of their compounds, so one that has been made can seem unstable, most of all where that element is among its competing phases. In our tests, the formation energies of CoSb, Co₂P, Zr₂Co, HfCo₂, FeGe, FeSi and Cr₃Si lay about 0.1 to 0.2 eV per atom above measured ones, but those of Pt's alloys with Cr or Fe (CrPt₃, FePt, FePt₃ and Fe₃Pt) lay about as far below."], "structure": {"cell": {"a": 4.419, "b": 6.249, "c": 13.257}, "sites": [["Hf", "4g", 0, 0.2487, 0], ["Hf", "8l", 0, 0.2506, 0.3339], ["Mn", "2b", 0, 0.5, 0.5], ["Fe", "2c", 0.5, 0.5, 0], ["Fe", "4i", 0, 0, 0.1675], ["Fe", "4j", 0.5, 0, 0.333]], "relaxed_in": "r²SCAN", "before_relaxation": {"source": "a calculated one from the Alexandria database", "space_group": "Immm", "cell": {"a": 4.437, "b": 6.27, "c": 13.299}, "sites": [["Hf", "4g", 0, 0.249, 0], ["Hf", "8l", 0, 0.2505, 0.3339], ["Mn", "2b", 0, 0.5, 0.5], ["Fe", "2c", 0.5, 0.5, 0], ["Fe", "4i", 0, 0, 0.1674], ["Fe", "4j", 0.5, 0, 0.333]]}}, "values": {"formation_energy_eV_per_atom": -0.11, "energy_above_hull_meV_per_atom": 74, "cohesive_energy_eV_per_atom": 5.5, "band_gap_eV": 0.0, "states_at_fermi_level_per_eV_per_atom": 0.22, "unenhanced_sommerfeld_coefficient_mJ_per_K2_per_mol_of_atoms": 0.51, "density_g_per_cm3": 12.75, "volume_Å3_per_atom": 15.26, "magnetic_order": "none", "formation_energy_with_spin_orbit_eV_per_atom": -0.124, "band_gap_with_spin_orbit_eV": 0.0, "states_at_fermi_level_with_spin_orbit_per_eV_per_atom": 0.21, "dimensions_of_bonding": 3, "is_polar": false, "nearest_neighbours_Å": {"Hf–Fe": 2.7, "Hf–Mn": 2.7}, "neighbours": {"Hf1": "2 Mn at 2.70 Å, 6 Fe at 2.71 Å and 6 Hf (1 at 3.11, 4 at 3.12 and 1 at 3.14 Å)", "Hf2": "1 Mn at 2.70 Å, 7 Fe (3 at 2.70 and 4 at 2.71 Å) and 6 Hf (3 at 3.12, 1 at 3.13 and 2 at 3.14 Å)", "Mn": "8 Hf at 2.70 Å and 6 Fe (2 at 3.12 and 4 at 3.13 Å)", "Fe1": "8 Hf (4 at 2.70 and 4 at 2.71 Å), 2 Mn at 3.12 Å and 4 Fe at 3.13 Å", "Fe2": "8 Hf (4 at 2.70 and 4 at 2.71 Å), 4 Fe (2 at 3.11 and 2 at 3.12 Å) and 2 Mn at 3.13 Å", "Fe3": "8 Hf at 2.71 Å and 6 Fe (2 at 3.11, 2 at 3.12 and 2 at 3.13 Å)"}, "lowest_mixture_of_other_formulas": [{"formula": "HfFe2", "space_group": "Fd-3m", "share_of_atoms": 0.625, "formation_energy_eV_per_atom": -0.256, "structure_is_from": "the Materials Project"}, {"formula": "Hf", "share_of_atoms": 0.25}, {"formula": "HfMn2", "space_group": "P6_3/mmc", "share_of_atoms": 0.125, "formation_energy_eV_per_atom": -0.192, "structure_is_from": "the Materials Project"}], "energy_above_that_mixture_meV_per_atom": 74}, "notes_on_the_results": {"notes": ["The formation energy is relative to hcp Hf, antiferromagnetic δ-Mn (lower in r²SCAN than its usual form) and ferromagnetic bcc Fe.", "The relaxed crystal is itself among the listed phases, one from Alexandria.", "This is the lowest state found from 16 collinear starts. With the two compared states relaxed and with the full k-points, this state lies 32 meV per Mn or Fe atom below parallel spins."]}, "run_times": {"relaxation_and_ground_state": ["The learned potential PET-OMat, first guess at the structure, which DFT may not use (12 atoms): 10 s on 4 vCPUs (AMD EPYC).", "Our DFT code, r²SCAN single point, 9 runs (12 atoms): from 12 s (243 k-points, light settings) to 5.6 min (192 k-points, spin-polarised, light settings) on 4 vCPUs, summing to 15 min.", "Our DFT code, r²SCAN single point, 11 runs (spin-polarised): from 10 s (12 atoms, 243 k-points, light settings) to 74 s (24 atoms, 150 k-points, light settings) on 16 vCPUs, summing to 5.0 min.", "Our DFT code, r²SCAN relaxation, 4 runs (12 atoms): from 8 s (192 k-points, 5 steps) to 68 s (200 k-points, spin-polarised, 7 steps) on 16 vCPUs, summing to 2.8 min.", "Our DFT code, r²SCAN single point (12 atoms, 192 k-points, spin-polarised, light settings): 3.8 min on 4 vCPUs (Intel Xeon).", "Our DFT code, r²SCAN single point with band energies (12 atoms, 243 k-points, bands at 220 k-points): 13 s on 16 vCPUs (AMD EPYC).", "Our DFT code, r²SCAN single point with density of states (12 atoms, 135 k-points, 1,080-point k-mesh for the density of states): 24 s on 16 vCPUs (Intel Xeon).", "Our DFT code, r²SCAN+SOC single point with density of states (12 atoms, 135 k-points, 1,080-point k-mesh for the density of states): 1.8 min on 16 vCPUs (Intel Xeon).", "Together these used 4.0 vCPU-hours."]}}